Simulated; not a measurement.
{"formula": "SrAgScSe3", "space_group": "C2/m", "property": "band gap", "method": {"name": "HSE06, without phonons or spin–orbit coupling, but for the values that name the coupling", "program": "dft", "known_error": "In our tests on 80 compounds of Cu or Ag, HSE06 missed the measured gap by 0.35 eV on average, and was usually too narrow."}, "notes": ["Coordinates of k are in the reciprocal axes of the conventional cell."], "values": {"band_gap_eV": 1.18, "gap_type": "indirect", "valence_top_at": "Γ", "conduction_bottom_at": "zone-boundary point k = (1, 0, 0)", "least_direct_gap_eV": 1.27, "least_direct_gap_at": "zone-boundary point k = (1, 0, 0)", "band_gap_with_spin_orbit_eV": 1.17}, "structure": {"cell": {"a": 17.637, "b": 4.015, "c": 8.555, "beta": 102.65}, "sites": [["Ag", "4i", 0.0267, 0, 0.712], ["Sr", "4i", 0.3663, 0, 0.9274], ["Sc", "4i", 0.3335, 0, 0.415], ["Se", "2a", 0, 0, 0], ["Se", "2d", 0, 0.5, 0.5], ["Se", "4i", 0.1745, 0, 0.3711], ["Se", "4i", 0.1831, 0, 0.8108]], "relaxed_in": "r²SCAN", "starting_structure": "a calculated one from the Open Quantum Materials Database"}, "ground_state": {"method": "r²SCAN", "program": "dft", "energy_above_hull_meV_per_atom": 37, "band_gap_eV": 0.63, "magnetic_order": "none"}, "notes_on_the_results": {"notes": ["The gap with spin–orbit coupling is HSE06's, less the 0.01 eV that the coupling takes from the gap in r²SCAN on this structure."]}, "run_times": {"this_property": ["HSE06 single point with band energies (12 atoms, 64 k-points, bands at 2 k-points): 37 s on 16 vCPUs (AMD EPYC).", "r²SCAN+SOC single point with band energies (12 atoms, 60 k-points, with a search for the band edges over many further k-points): 14 s on 16 vCPUs (AMD EPYC).", "Together these used 14 vCPU-minutes.", "Of these, the runs added for a study of the band edges with spin–orbit coupling (methods run: r²SCAN+SOC) used 3.7 vCPU-minutes.", "A calculation may also rest on runs that weren't added for it."]}}